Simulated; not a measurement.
{"formula": "SrBi", "space_group": "C2/m", "property": "relaxed structure and formation energy", "method": {"name": "r²SCAN+rVV10", "program": "dft"}, "notes": ["A learned potential took the relaxation's first steps, and DFT finished it. No distortion of lower symmetry was looked for, except any that an order of spins or orbitals brings, so the crystal may be unstable against one.", "The values with spin–orbit coupling rest on a further run, with no atom moved. All the others leave it out.", "The hull is built from a list of measured and predicted phases of these elements, in the same method. Most of those were relaxed by a learned potential and then loosely by DFT, which in a few left the potential's cell as it was.", "Without spin–orbit coupling, which lowers free atoms of Tl, Pb, Bi and Po, the cohesive energy is too high.", "The states at the Fermi level are averaged over about 0.1 eV.", "The formation energy is relative to fcc Sr (ferromagnetic in r²SCAN+rVV10, unlike the real metal; the moments lower that metal by about 8 meV per Sr atom) and rhombohedral Bi."], "structure": {"cell": {"a": 12.637, "b": 4.693, "c": 5.068, "beta": 103.38}, "sites": [["Sr", "4i", 0.125, 0, 0.268], ["Bi", "4i", 0.3967, 0, 0.2629]], "relaxed_in": "r²SCAN+rVV10", "before_relaxation": {"source": "a calculated one from the Alexandria database", "space_group": "C2/m", "cell": {"a": 12.827, "b": 4.728, "c": 5.134, "beta": 103.38}, "sites": [["Sr", "4i", 0.1259, 0, 0.2711], ["Bi", "4i", 0.3974, 0, 0.26]]}}, "values": {"formation_energy_eV_per_atom": -0.946, "energy_above_hull_meV_per_atom": 75, "cohesive_energy_eV_per_atom": 3.19, "band_gap_eV": 0.0, "states_at_fermi_level_per_eV_per_atom": 0.21, "unenhanced_sommerfeld_coefficient_mJ_per_K2_per_mol_of_atoms": 0.49, "density_g_per_cm3": 6.74, "volume_Å3_per_atom": 36.55, "magnetic_order": "none", "formation_energy_with_spin_orbit_eV_per_atom": -0.944, "band_gap_with_spin_orbit_eV": 0.0, "states_at_fermi_level_with_spin_orbit_per_eV_per_atom": 0.21, "dimensions_of_bonding": 3, "is_polar": false, "nearest_neighbours_Å": {"Bi–Bi": 3.11, "Sr–Bi": 3.4}, "neighbours": {"Sr": "7 Bi at 3.40 to 3.71 Å and 3 Sr (1 at 3.66 and 2 at 4.19 Å)", "Bi": "1 Bi at 3.11 Å and 7 Sr at 3.40 to 3.71 Å"}, "lowest_mixture_of_other_formulas": [{"formula": "Sr11Bi10", "space_group": "I4/mmm", "share_of_atoms": 0.808, "formation_energy_eV_per_atom": -1.06, "structure_is_from": "the Materials Project"}, {"formula": "Sr2Bi3", "space_group": "Pnna", "share_of_atoms": 0.192, "formation_energy_eV_per_atom": -0.855, "structure_is_from": "the Materials Project"}], "energy_above_that_mixture_meV_per_atom": 75}, "notes_on_the_results": {"notes": ["Another structure of this formula, one built by analogy with a form of SrAs, in space group P-62m, lies 68 meV per atom below the crystal. That structure has a formation energy of −1.014 eV per atom and 39.1 Å³ per atom, and is listed with 12 atoms in its primitive cell. On its own mesh of k-points, that structure's gap is zero in r²SCAN+rVV10.", "No moments survive from a start with parallel spins.", "Its electrons could fill whole bands, but these overlap the next by at least 1.09 eV."], "on_the_method": {"known_error": "On compounds with a large volume per atom in our tests, it missed measured formation enthalpies by 0.06 eV per atom and volumes by 1.7% on average. Its competing phases and elements may have used any of our builds. Put on one zero, their energies agreed within 0.13 meV per atom in nine of ten, but about one magnetic run in fifty ended in another state."}}, "run_times": {"relaxation_and_ground_state": ["The learned potential PET-MAD, first guess at the structure, which DFT may not use (4 atoms): 8 s on 4 vCPUs (AMD EPYC).", "r²SCAN+rVV10 single point, 3 runs (4 atoms): from 7 s (243 k-points, light settings) to 10 s (243 k-points, spin-polarised, light settings) on 4 vCPUs (Intel Xeon), summing to 26 s.", "r²SCAN+rVV10 relaxation, 2 runs (4 atoms): 14 s (280 k-points, 7 steps) and 54 s (1,625 k-points, 5 steps) on 16 vCPUs (Intel Xeon).", "r²SCAN+rVV10 single point with band energies (4 atoms, 360 k-points, bands at 468 k-points): 9 s on 16 vCPUs (Intel Xeon).", "r²SCAN+rVV10 single point with density of states (4 atoms, 1,125 k-points): 24 s on 16 vCPUs (Intel Xeon).", "r²SCAN+rVV10+SOC single point with density of states (4 atoms, 1,125 k-points): 52 s on 16 vCPUs (Intel Xeon).", "Together these used 43 vCPU-minutes."]}}